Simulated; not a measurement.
{"material": "Ru(0001) on SnO₂(100) (rutile structure)", "family": "metal films on oxides and halides", "design": {"metal": "Ru(0001)", "substrate": "SnO2(100)"}, "interface": "Ru(0001) on SnO₂(100) (rutile structure)", "metal_structure": "hcp", "model": "A clean film on a clean face, at 0 K. It is strained to a common cell with at least six of its atoms to a layer, and never to a smaller one or a multiple of that, even where the two lattices match, so it usually meets the face at many different sites. The work of adhesion is the work to part them, or twice the metal's surface energy if that is less. The contact angle follows from it by the Young–Dupré equation.", "method": "r²SCAN+rVV10 with PAW at 450 eV, in the DFT code. The learned potential PET-MAD searched for the face's reconstruction and the film's placing, and DFT relaxed the lowest that it found, with the ceramic's lower half held and the film's outer layers rigid. There is no dipole correction. Each material's crystal and surface energy, and an insulator's band edges, were calculated once beforehand, and aren't among this design's timed runs.", "check_against_measurements": {"summary": "The work of adhesion was compared with published wetting, mostly read at second hand (Harding 1970, Ogino 1973, Li 1992, Gladkikh 2015, and others). Nearly all is of liquid drops, whose works were divided by 0.78, the median ratio of the liquids' measured tensions to the calculated surface energies. On 46 pairs, changes were 0.73 J/m² off, against 0.84 for predicting none, but changes of substrate alone were no better than predicting none, and Fe, Co and Ni on silica came out about 1 J/m² too low. So the least change is supported only for a change of metal. A single contact angle, fitted to all pairs, does better, at 0.60. Pairs that reacted in the laboratory were left out, though some are allowed here, such as Ti on MgO. The angle was not scored, and the height and the barrier are unchecked. Three pairs that were found later, on Y₂O₃ and BaTiO₃, were missed by 0.4 to 0.6 J/m², and leave those figures nearly as they are. Only 16 of the listed crystals were compared, so the rest are unchecked, as are films of Sb, Bi and compounds.", "properties": {"work of adhesion": {"bar": "missed, with an error in a change of 0.73 J/m² where at most 0.45 was allowed, and 73% of signs right where 80% were needed", "least_change_taken_as_resolved": "0.8 J/m²"}}, "failed": {"a work of adhesion's change between two substrates": "an error in a change of 0.68 J/m², against a bar of 0.45 and 0.60 for predicting no change"}}, "warnings": ["A barrier below about 1 eV may be no barrier at all, since r²SCAN's Fermi level stops near its own conduction edge, which lies up to 0.8 eV below HSE06's."], "caution": "Some of these results are doubtful; see the notes after them.", "work_of_adhesion_J_per_m2": 2.13, "work_to_part_J_per_m2": 2.13, "work_to_part_before_sides_relax_J_per_m2": 5.77, "work_to_part_by_PET_MAD_J_per_m2": 1.4, "given_back_as_sides_relax_J_per_m2": {"film": 0.15, "ceramic": 3.49}, "contact_angle_degrees": 110, "metal_surface_energy_J_per_m2": 3.24, "ceramic_surface_energy_mean_of_both_faces_J_per_m2": 1.69, "first_layer_above_highest_ceramic_atom_angstrom": 1.37, "first_layer_to_nearest_ceramic_atom": {"Ru–O": {"least_angstrom": 1.98, "mean_angstrom": 2.32, "film_atoms": 12, "film_atoms_near_the_least": 9, "near_means_within_angstrom": 0.35}, "Ru–Sn": {"least_angstrom": 2.72, "mean_angstrom": 2.93, "film_atoms": 12, "film_atoms_near_the_least": 8, "near_means_within_angstrom": 0.35}}, "in_the_top_angstrom_of_a_cell_of_the_bare_face": "1 O", "area_angstrom2": 75.9, "film_principal_strains": [0.0165, -0.0115], "angle_as_laid_between_film_shortest_in_plane_bond_and_face_shortest_repeat_degrees": 0.0, "k_mesh": [5, 2, 1], "electron_barrier_with_HSE06_edges_eV": 0.03, "ceramic_HSE06_gap_on_its_mesh_eV": 2.92, "barrier_range_over_the_middle_atoms_eV": 0.72, "barrier_definition": "The bulk's HSE06 conduction edge, lined up on the electrostatic potential at the slab's middle atoms, less the slab's r²SCAN+rVV10 Fermi level. The range is the span of those atoms' line-ups. That span is between single sites of a thin, relaxed slab, and isn't the mean's error. In 173 test designs the innermost atoms alone moved the mean by at most about 0.25 eV.", "bulk_HSE06_and_r2SCAN_edges_seconds_on_16_CPUs": 33, "structure_relaxed_by_PET_MAD": {"cell_angstrom": [[-4.746, 0.0, 0.0], [0.0, -15.987, 0.0], [0.0, 0.0, 28.176]], "elements": ["O", "O", "O", "O", "O", "Sn", "Sn", "Sn", "Sn", "Sn", "O", "O", "O", "O", "O", "O", "O", "O", "O", "O", "Sn", "Sn", "Sn", "Sn", "Sn", "O", "O", "O", "O", "O", "O", "O", "O", "O", "O", "Sn", "Sn", "Sn", "Sn", "Sn", "O", "O", "O", "O", "O", "O", "O", "O", "O", "O", "Sn", "Sn", "Sn", "Sn", "Sn", "O", "O", "O", "O", "O", "Ru", "Ru", "Ru", "Ru", "Ru", "Ru", "Ru", "Ru", "Ru", "Ru", "Ru", "Ru", "Ru", "Ru", "Ru", "Ru", "Ru", "Ru", "Ru", "Ru", "Ru", "Ru", "Ru", "Ru", "Ru", "Ru", "Ru", "Ru", "Ru", "Ru", "Ru", "Ru", "Ru", "Ru", "Ru", "Ru", "Ru", "Ru", "Ru", "Ru", "Ru", "Ru", "Ru", "Ru", "Ru", "Ru", "Ru", "Ru"], "positions_angstrom": [[-4.074, -11.191, 5.5], [-4.074, -7.993, 5.5], [-4.074, -4.796, 5.5], [-4.074, -1.598, 5.5], [-4.074, -14.388, 5.5], [-4.683, -12.789, 6.531], [-4.683, -9.592, 6.531], [-4.683, -6.394, 6.531], [-4.683, -3.197, 6.531], [-4.683, -15.987, 6.531], [-1.045, -11.191, 7.392], [-1.045, -7.993, 7.392], [-1.045, -4.796, 7.392], [-1.045, -1.598, 7.392], [-1.045, -14.388, 7.392], [-3.343, -12.79, 8.046], [-3.343, -9.592, 8.046], [-3.343, -6.395, 8.046], [-3.343, -3.197, 8.046], [-3.343, 0.0, 8.046], [-2.374, -11.191, 8.936], [-2.374, -7.994, 8.936], [-2.374, -4.796, 8.936], [-2.374, -1.599, 8.936], [-2.374, -14.388, 8.936], [-1.451, -12.79, 9.857], [-1.451, -9.592, 9.857], [-1.451, -6.395, 9.857], [-1.451, -3.197, 9.857], [-1.451, 0.0, 9.857], [-3.824, -11.189, 10.423], [-3.824, -7.994, 10.422], [-3.826, -4.79, 10.412], [-3.805, -1.598, 10.418], [-3.826, -14.393, 10.412], [0.005, -12.801, 11.315], [-0.012, -9.592, 11.305], [0.005, -6.384, 11.315], [-0.008, -3.194, 11.324], [-0.009, -0.004, 11.324], [-0.856, -11.184, 12.341], [-0.855, -8.002, 12.34], [-0.892, -4.835, 12.306], [-0.99, -1.599, 12.13], [-0.891, -14.35, 12.306], [-3.198, -12.823, 12.72], [-3.203, -9.592, 12.696], [-3.198, -6.362, 12.719], [-3.285, -3.191, 12.785], [-3.282, -0.007, 12.78], [-2.438, -11.215, 13.671], [-2.437, -7.967, 13.669], [-2.35, -4.72, 13.769], [-2.333, -1.598, 13.692], [-2.352, -14.464, 13.767], [-0.127, -12.328, 14.985], [-0.068, -9.581, 15.021], [-0.124, -6.832, 14.987], [-1.042, -3.088, 14.368], [-1.039, -0.108, 14.365], [-0.977, -8.237, 16.182], [-3.26, -6.868, 16.215], [-0.98, -10.923, 16.183], [-3.213, -9.58, 16.234], [-0.917, -13.551, 16.339], [-3.262, -12.291, 16.215], [-0.885, -16.223, 16.324], [-3.233, -14.927, 16.356], [-0.884, -18.925, 16.328], [-3.258, -17.575, 16.321], [-0.918, -21.596, 16.34], [-3.233, -20.22, 16.356], [-1.699, -9.584, 18.415], [-4.057, -8.25, 18.338], [-1.706, -12.253, 18.408], [-4.058, -10.912, 18.339], [-1.713, -14.937, 18.414], [-4.062, -13.578, 18.394], [-1.698, -17.574, 18.375], [-4.082, -16.249, 18.407], [-1.713, -20.214, 18.416], [-4.082, -18.9, 18.409], [-1.705, -6.914, 18.406], [-4.062, -21.572, 18.395], [-0.895, -8.25, 20.548], [-3.268, -6.918, 20.548], [-0.895, -10.915, 20.548], [-3.268, -9.582, 20.548], [-0.895, -13.579, 20.548], [-3.268, -12.247, 20.548], [-0.895, -16.244, 20.548], [-3.268, -14.912, 20.548], [-0.895, -18.908, 20.548], [-3.268, -17.576, 20.548], [-0.895, -21.573, 20.548], [-3.268, -20.241, 20.548], [-1.686, -9.582, 22.676], [-4.059, -8.25, 22.676], [-1.686, -12.247, 22.676], [-4.059, -10.915, 22.676], [-1.686, -14.912, 22.676], [-4.059, -13.579, 22.676], [-1.686, -17.576, 22.676], [-4.059, -16.244, 22.676], [-1.686, -20.241, 22.676], [-4.059, -18.908, 22.676], [-1.686, -6.918, 22.676], [-4.059, -21.573, 22.676]]}, "structure_relaxed_by_DFT": {"cell_angstrom": [[-4.746, 0.0, 0.0], [0.0, -15.987, 0.0], [0.0, 0.0, 28.176]], "elements": ["O", "O", "O", "O", "O", "Sn", "Sn", "Sn", "Sn", "Sn", "O", "O", "O", "O", "O", "O", "O", "O", "O", "O", "Sn", "Sn", "Sn", "Sn", "Sn", "O", "O", "O", "O", "O", "O", "O", "O", "O", "O", "Sn", "Sn", "Sn", "Sn", "Sn", "O", "O", "O", "O", "O", "O", "O", "O", "O", "O", "Sn", "Sn", "Sn", "Sn", "Sn", "O", "O", "O", "O", "O", "Ru", "Ru", "Ru", "Ru", "Ru", "Ru", "Ru", "Ru", "Ru", "Ru", "Ru", "Ru", "Ru", "Ru", "Ru", "Ru", "Ru", "Ru", "Ru", "Ru", "Ru", "Ru", "Ru", "Ru", "Ru", "Ru", "Ru", "Ru", "Ru", "Ru", "Ru", "Ru", "Ru", "Ru", "Ru", "Ru", "Ru", "Ru", "Ru", "Ru", "Ru", "Ru", "Ru", "Ru", "Ru", "Ru", "Ru", "Ru"], "positions_angstrom": [[-4.074, -11.191, 5.5], [-4.074, -7.993, 5.5], [-4.074, -4.796, 5.5], [-4.074, -1.598, 5.5], [-4.074, -14.388, 5.5], [-4.683, -12.789, 6.531], [-4.683, -9.592, 6.531], [-4.683, -6.394, 6.531], [-4.683, -3.197, 6.531], [-4.683, -15.987, 6.531], [-1.045, -11.191, 7.392], [-1.045, -7.993, 7.392], [-1.045, -4.796, 7.392], [-1.045, -1.598, 7.392], [-1.045, -14.388, 7.392], [-3.343, -12.79, 8.046], [-3.343, -9.592, 8.046], [-3.343, -6.395, 8.046], [-3.343, -3.197, 8.046], [-3.343, 0.0, 8.046], [-2.374, -11.191, 8.936], [-2.374, -7.994, 8.936], [-2.374, -4.796, 8.936], [-2.374, -1.599, 8.936], [-2.374, -14.388, 8.936], [-1.451, -12.79, 9.857], [-1.451, -9.592, 9.857], [-1.451, -6.395, 9.857], [-1.451, -3.197, 9.857], [-1.451, 0.0, 9.857], [-3.837, -11.181, 10.387], [-3.837, -8.003, 10.388], [-3.84, -4.798, 10.37], [-3.822, -1.598, 10.367], [-3.841, -14.386, 10.369], [0.018, -12.791, 11.305], [-0.006, -9.592, 11.314], [0.018, -6.393, 11.306], [-0.0, -3.192, 11.312], [-0.001, -0.004, 11.312], [-0.852, -11.181, 12.33], [-0.852, -8.002, 12.331], [-0.876, -4.845, 12.275], [-0.977, -1.598, 12.105], [-0.876, -14.337, 12.275], [-3.154, -12.812, 12.665], [-3.15, -9.592, 12.66], [-3.153, -6.371, 12.666], [-3.237, -3.191, 12.694], [-3.237, -0.005, 12.692], [-2.43, -11.219, 13.678], [-2.431, -7.965, 13.679], [-2.344, -4.703, 13.715], [-2.322, -1.597, 13.694], [-2.345, -14.48, 13.714], [-0.171, -12.359, 14.812], [-0.114, -9.583, 14.79], [-0.171, -6.805, 14.811], [-0.98, -3.119, 14.274], [-0.98, -0.074, 14.273], [-0.907, -8.263, 16.086], [-3.318, -6.875, 16.095], [-0.907, -10.901, 16.087], [-3.297, -9.581, 16.088], [-0.885, -13.534, 16.258], [-3.316, -12.286, 16.094], [-0.878, -16.225, 16.247], [-3.212, -14.917, 16.252], [-0.878, -18.927, 16.247], [-3.224, -17.575, 16.26], [-0.885, -21.618, 16.259], [-3.214, -20.233, 16.252], [-1.72, -9.581, 18.31], [-4.07, -8.259, 18.261], [-1.723, -12.241, 18.316], [-4.07, -10.903, 18.262], [-1.712, -14.914, 18.32], [-4.077, -13.572, 18.306], [-1.7, -17.575, 18.308], [-4.079, -16.243, 18.313], [-1.712, -20.236, 18.319], [-4.079, -18.906, 18.313], [-1.723, -6.922, 18.316], [-4.077, -21.578, 18.306], [-0.91, -8.249, 20.412], [-3.283, -6.917, 20.412], [-0.91, -10.914, 20.412], [-3.283, -9.581, 20.412], [-0.91, -13.578, 20.412], [-3.283, -12.246, 20.412], [-0.91, -16.243, 20.412], [-3.283, -14.91, 20.412], [-0.91, -18.907, 20.412], [-3.283, -17.575, 20.412], [-0.91, -21.572, 20.412], [-3.283, -20.24, 20.412], [-1.701, -9.581, 22.54], [-4.074, -8.249, 22.54], [-1.701, -12.246, 22.54], [-4.074, -10.914, 22.54], [-1.701, -14.91, 22.54], [-4.074, -13.578, 22.54], [-1.701, -17.575, 22.54], [-4.074, -16.243, 22.54], [-1.701, -20.24, 22.54], [-4.074, -18.907, 22.54], [-1.701, -6.917, 22.54], [-4.074, -21.572, 22.54]]}, "notes_on_the_results": {"warnings": ["This interface has reacted: the film has pulled 3 O out of place, breaking each one's shortest bond to the ceramic. So these works are not those of an intact interface."]}, "run_times": ["search of a film's placings with PET-MAD (108 atoms): 119 s on 16 vCPUs (AMD EPYC).", "r²SCAN+rVV10 relaxation of a slab, 6 runs (48 to 108 atoms): 34 to 751 s each on 16 vCPUs (AMD EPYC, Intel Xeon).", "r²SCAN+rVV10 levels of a slab (108 atoms): 69 s on 16 vCPUs (AMD EPYC)."]}